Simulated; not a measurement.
{"formula": "Ga2Te3", "space_group": "Cc", "property": "point defect", "of": {"defect": "Te vacancy", "site": ["Te", "4a", 0.1275, 0.4176, 0.3581]}, "method": {"name": "DD-RSH-CAM supercell at one k-point, with the atoms held where r²SCAN+rVV10 left them after a search in PBEsol, and corrected for its size", "program": "VASP 6.6.1, with our DFT code for the band gap and the permittivities, and pydefect 0.10.1 for the correction", "known_error": "Seven anion vacancies' levels were 0.2 eV from measured ones on average."}, "notes": ["Charges from +2 to −2 were calculated, in a supercell of 50 atoms whose images lie 11.7 Å apart. There, at one mean-value k-point, away from Γ, VASP relaxed 14 defect structures with PBEsol, and then, with r²SCAN+rVV10, the best at each charge that the defect held. A relaxation stops, often at its first step in the second functional, once it is predicted to gain under 4 meV more in the first or 8 meV in the second, and that gain is counted. One that runs out of steps may have up to 50 meV left. The size correction (after Kumagai and Oba) uses a static permittivity of 12.0 to 15.3 by axis. Of three sites it is on the one that is lowest at a charge of +2, by 0.54 and 0.64 eV in PBEsol. Its other charges were started only there, and on another site its levels may differ.", "The remaining notes are on the crystal's structure and ground state.", "Without spin–orbit coupling, a narrow gap in r²SCAN+rVV10 of a compound of Sb, Te, Hg or Tl can be too wide as well as too narrow.", "With spin–orbit coupling a gap in r²SCAN+rVV10 is usually too narrow, so it needn't be nearer the real one than the gap without."], "structure": {"cell": {"a": 7.231, "b": 12.634, "c": 7.21, "beta": 108.83}, "sites": [["Ga", "4a", 0, 0.0866, 0], ["Ga", "4a", 0.0283, 0.2497, 0.5032], ["Te", "4a", 0.1275, 0.4176, 0.3581], ["Te", "4a", 0.1384, 0.2637, 0.8915], ["Te", "4a", 0.1697, 0.0772, 0.3873]], "relaxed_in": "r²SCAN+rVV10", "starting_structure": "a calculated one from the Materials Project"}, "values": {"host_band_gap_eV": 1.49, "stable_charges": [0, -2], "further_charges_may_be_stable": true, "transition_levels": [{"charges": "0/-2", "above_valence_band_eV": 1.1, "below_conduction_band_eV": 0.39}]}, "ground_state": {"method": "r²SCAN+rVV10", "program": "our DFT code", "energy_above_hull_meV_per_atom": 0, "magnetic_order": "none"}, "notes_on_the_results": {"notes": ["VASP then ran DD-RSH-CAM on three of the defect's structures and on the perfect cell, with the atoms held. Those are the states that were stable in r²SCAN or might become so, and the hybrid hasn't tested any other charge. The valence-band top is the perfect cell's highest level, moved by r²SCAN's step from its k-point to the true top, and the gap of 1.5 eV is DD-RSH-CAM's by our DFT code. These values leave out spin–orbit coupling, which narrows the ground state's gap by 0.16 eV. DD-RSH-CAM's share of exact exchange falls from 100% at short range to 10% at long range, which is the inverse of the crystal's electronic permittivity, and is half way between at 0.4 Å.", "As the Fermi level rises through the gap, the defect's charge goes from 0 to −2. (0/−2) lies 1.10 eV above the valence-band top and 0.39 eV below the conduction-band bottom. It takes more than one electron at once, but there the charge −1 lies 0.02 eV higher, so near that a negative U isn't shown. No positive state was found to be stable in the gap.", "Counting from the valence-band top, the study from r²SCAN+rVV10's energies, in HSE06's gap of 1.3 eV, has (0/−1) at 0.91 eV; (−1/−2) at 0.96 eV. That puts (0/−1) 0.44 eV and (−1/−2) 0.39 eV below HSE06's conduction-band bottom.", "At a charge of 0, its 2 nearest Ga (at first 2.56 Å away) move about 0.5 Å inwards. At a charge of −2, its 2 nearest Ga (at first 2.56 Å away) move about 0.65 Å inwards."]}, "run_times": {"this_property": ["Our DFT code, r²SCAN DFPT permittivity and Born charges with their ground state (10 atoms, 80 k-points, 6×6×6 k-mesh for the density and further k-points of its own for the field's response): 3.3 min on 16 vCPUs (AMD EPYC).", "Our DFT code, RPA@r²SCAN dielectric matrix at one q-point with its ground state (10 atoms, 3 k-points, 1,300 empty bands, 150 eV screening cutoff): 48 s on 16 vCPUs (AMD EPYC).", "Our DFT code, DD-RSH-CAM single point (10 atoms, 60 k-points): 4.8 min on 16 vCPUs (AMD EPYC).", "Our DFT code, DD-RSH-CAM's screened stand-in single point with band energies (10 atoms, 60 k-points, bands at 5 k-points): 5.0 min on 16 vCPUs (AMD EPYC).", "Our DFT code, r²SCAN single point, 2 runs (10 atoms): 14 s (36 k-points) and 27 s (5×5×5 k-mesh) on 4 vCPUs (AMD EPYC).", "Our DFT code, r²SCAN single point with band energies (10 atoms, 36 k-points, bands at 79 k-points): 18 s on 16 vCPUs (AMD EPYC).", "Our DFT code, r²SCAN single point with band energies, 3 runs (10 atoms): from 18 s (4×4×4 k-mesh, bands at 4 k-points) to 26 s (36 k-points, bands at 46 k-points) on 4 vCPUs (AMD EPYC), summing to 68 s.", "Our DFT code, HSE06 single point with band energies (10 atoms, 60 k-points, bands at 5 k-points): 5.0 min on 16 vCPUs (AMD EPYC).", "Our DFT code, r²SCAN DFPT Γ-point phonons, permittivity and Born charges with their ground state (10 atoms, 80 k-points, 6×6×6 k-mesh for the density and further k-points of its own for the field's response): 3.9 min on 16 vCPUs (AMD EPYC).", "pydefect, finite-size charge corrections, 15 runs: 1 to 3 s each on 4 vCPUs, summing to 30 s.", "Its runs, timed or not, include those on the perfect crystal, and the semilocal search for the defect's structures."]}}